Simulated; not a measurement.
{"material": "amorphous Si₅₇Al₄₃ oxynitride with 40% N", "family": "silicate glasses and oxynitrides", "design": {"base": "Al", "second": "Si", "second_percent": 57, "third": null, "third_percent": 0, "fourth": null, "fourth_percent": 0, "nitrogen": 40}, "nominal_atomic_percent": {"Al": 17.29, "N": 23.92, "O": 35.88, "Si": 22.91}, "method": "One cell of this glass, which learned potentials quenched from the melt and DFT then relaxed. One cell's values scatter about the glass's. Springs kept the hot anions from pairing. So fast a quench leaves more disorder than a real glass has, and the composition may really crystallise or unmix. VASP then calculated the cells in r²SCAN+rVV10 at one k-point, without spin. A cell counts as relaxed if no force is over 0.15 eV/Å. A learned potential proposes how the ions follow a strain or a field, and directions in which it slides are pinned. That can leave one cell's modulus a fifth too high. The moduli are Voigt's averages, an upper bound. Neighbours are counted within 1.32 times the cation's usual distance to its three nearest anions, and their means are over the cations. The mean bond length averages each kind of bond's median. The formation energy is from the elements' crystals and molecules, whose runs had their own cutoff and k-meshes, with no correction. The electrons' responses are plain r²SCAN's. The spectrum is of independent electrons on a finer mesh, with the empty bands raised by HSE06's shift. Tauc's line is fitted where α is 30,000 to 200,000 per cm, and no gap is given where it ends well below the cells' lowest transitions. The index is at 633 nm, from ε∞ in a finite field, with that spectrum's dispersion.", "check_against_measurements": {"summary": "Against measurements on dense films and bulk glasses of oxides and oxynitrides, this method's mean error, and its root-mean-square error in a change, were: density 1% low and 5% (45 cases); Young's modulus 18% low and 21% (29 cases); index 1% high and 3% (34 cases); dielectric constant κ 3% low and 37% (76 cases); Tauc gap 13% low and 23% (31 cases, and 1 with no value). Over amorphous materials of all sorts, they were 1% high and 2% for 50 bond lengths, and 1% high and 13% for 53 coordination numbers. No formation energy or thermal conductivity was compared.", "properties": {"density": {"bar": "met", "least_change_taken_as_resolved": "12%"}, "Young's modulus": {"bar": "missed, with an error in a change of 21% (23% among films), against a bar of 11% and 64% for predicting no change", "least_change_taken_as_resolved": "26%"}, "refractive index": {"bar": "missed, with an error in a change of 4.1% among films, against a bar of 3.5% and 19% for predicting no change", "least_change_taken_as_resolved": "7%"}, "dielectric constant κ": {"bar": "missed, with an error in a change of 37% (45% among films), against a bar of 15% and 90% for predicting no change", "least_change_taken_as_resolved": "45%"}, "Tauc gap": {"bar": "missed, with an error in a change of 23%, against a bar of 9% and 39% for predicting no change", "least_change_taken_as_resolved": "26%"}, "mean bond length": {"bar": "missed, with an error in a change of 2.7% among films, against a bar of 2% and 22% for predicting no change", "least_change_taken_as_resolved": "4%"}, "mean coordination number": {"bar": "missed, with an error in a change of 13% (15% among films), against a bar of 10% and 69% for predicting no change", "least_change_taken_as_resolved": "17%"}}}, "atoms_in_the_cell": {"Al": 17, "N": 23, "O": 35, "Si": 22}, "density_g_per_cm3": 2.717, "youngs_modulus_gpa": 110.517, "mean_coordination": 4.026, "mean_bond_length_angstrom": 1.746, "formation_energy_ev_per_atom": -2.215, "static_dielectric_constant": 6.698, "refractive_index": 1.732, "tauc_gap_ev": 4.991, "bulk_modulus_gpa": 89.044, "shear_modulus_gpa": 42.732, "electronic_dielectric_constant": 2.94, "hse06_gap_between_levels_at_gamma_ev": 3.912, "failures": [], "structure_from_the_learned_potential": {"cubic_cell_side_angstrom": 10.632, "positions_angstrom": {"Al": [[4.756, 1.584, 9.298], [4.011, 2.487, 3.893], [10.139, 1.743, 6.302], [4.946, 7.783, 2.002], [1.119, 10.217, 5.914], [10.236, 7.391, 0.955], [9.085, 4.468, 5.4], [8.798, 2.281, 10.042], [2.68, 1.97, 6.975], [9.66, 9.974, 10.011], [7.395, 3.255, 7.023], [2.872, 9.55, 8.358], [6.97, 7.214, 4.789], [5.663, 10.183, 4.079], [8.231, 9.41, 3.436], [0.889, 1.746, 0.624], [0.642, 4.519, 7.466]], "N": [[1.382, 0.124, 4.188], [3.481, 6.562, 2.619], [8.259, 1.592, 6.617], [1.241, 8.195, 1.481], [1.324, 6.123, 6.853], [6.425, 8.343, 3.322], [1.659, 8.981, 7.136], [8.974, 7.502, 2.403], [2.618, 0.067, 1.529], [4.32, 0.658, 3.25], [6.26, 6.777, 1.065], [7.307, 0.303, 4.098], [7.604, 3.331, 4.873], [5.034, 9.815, 5.748], [10.383, 2.966, 10.524], [5.111, 1.481, 0.521], [8.696, 8.103, 4.902], [3.545, 0.625, 7.998], [7.117, 5.764, 3.614], [10.244, 5.1, 8.822], [6.105, 0.786, 8.15], [8.804, 0.621, 9.159], [4.183, 3.302, 9.042]], "O": [[3.547, 7.433, 5.815], [5.274, 5.767, 9.198], [9.994, 10.148, 6.036], [8.274, 4.988, 6.934], [2.329, 1.993, 10.283], [7.798, 9.536, 7.217], [7.771, 5.832, 9.639], [8.076, 3.372, 8.754], [3.745, 5.266, 7.2], [2.506, 9.099, 9.93], [10.354, 3.536, 6.264], [5.858, 3.899, 7.163], [1.873, 4.644, 10.164], [4.899, 9.398, 1.292], [0.48, 10.603, 0.125], [9.696, 1.623, 4.503], [9.667, 10.204, 2.829], [4.539, 8.88, 7.914], [3.527, 2.248, 5.518], [6.135, 3.012, 2.685], [2.574, 5.218, 4.748], [9.619, 8.327, 10.268], [9.82, 7.803, 7.306], [6.164, 4.131, 0.378], [6.097, 7.273, 6.252], [3.082, 8.872, 3.47], [3.202, 3.594, 2.777], [4.937, 4.434, 4.274], [10.445, 5.678, 0.84], [0.808, 7.477, 3.917], [7.743, 2.107, 0.77], [0.485, 1.799, 2.302], [1.105, 1.177, 6.703], [9.81, 5.61, 4.411], [1.863, 3.305, 7.928]], "Si": [[6.282, 2.652, 1.06], [2.572, 3.358, 9.492], [9.83, 7.113, 3.891], [7.327, 6.937, 2.358], [9.025, 8.907, 6.385], [10.628, 0.746, 3.358], [2.722, 10.458, 3.235], [1.731, 9.556, 0.611], [4.955, 10.543, 7.287], [3.532, 5.039, 3.433], [8.619, 4.966, 8.585], [4.828, 4.576, 8.16], [0.771, 7.606, 7.211], [4.825, 8.233, 6.382], [4.356, 0.288, 1.446], [8.007, 1.602, 4.84], [7.75, 0.437, 7.867], [6.338, 5.64, 10.423], [2.856, 6.002, 6.12], [6.508, 4.191, 3.802], [0.206, 4.583, 10.371], [2.105, 7.666, 2.854]]}}, "structure_relaxed_by_dft": {"cubic_cell_side_angstrom": 10.618, "positions_angstrom": {"Al": [[4.742, 1.578, 9.285], [4.023, 2.487, 3.889], [10.115, 1.718, 6.316], [4.923, 7.775, 2.0], [1.115, 10.204, 5.916], [10.222, 7.38, 0.961], [9.085, 4.458, 5.377], [8.799, 2.285, 10.01], [2.68, 1.971, 6.971], [9.637, 9.96, 10.009], [7.401, 3.266, 6.999], [2.862, 9.532, 8.352], [6.962, 7.192, 4.797], [5.66, 10.157, 4.069], [8.227, 9.383, 3.419], [0.9, 1.741, 0.625], [0.636, 4.501, 7.457]], "N": [[1.381, 0.122, 4.186], [3.478, 6.549, 2.619], [8.23, 1.583, 6.607], [1.232, 8.188, 1.495], [1.31, 6.108, 6.831], [6.417, 8.326, 3.32], [1.649, 8.959, 7.132], [8.958, 7.506, 2.405], [2.614, 0.072, 1.53], [4.325, 0.661, 3.247], [6.245, 6.779, 1.057], [7.301, 0.294, 4.08], [7.596, 3.326, 4.865], [5.025, 9.795, 5.739], [10.39, 2.964, 10.487], [5.11, 1.483, 0.519], [8.685, 8.097, 4.899], [3.532, 0.62, 7.986], [7.107, 5.754, 3.608], [10.245, 5.127, 8.82], [6.089, 0.778, 8.152], [8.808, 0.623, 9.133], [4.182, 3.298, 9.02]], "O": [[3.542, 7.415, 5.782], [5.253, 5.77, 9.18], [9.974, 10.153, 6.048], [8.285, 5.002, 6.914], [2.341, 1.99, 10.277], [7.772, 9.522, 7.21], [7.756, 5.825, 9.625], [8.083, 3.38, 8.729], [3.728, 5.259, 7.185], [2.482, 9.089, 9.92], [10.328, 3.514, 6.27], [5.869, 3.921, 7.14], [1.888, 4.65, 10.169], [4.893, 9.384, 1.278], [0.463, 10.594, 0.145], [9.687, 1.618, 4.505], [9.654, 10.193, 2.824], [4.526, 8.861, 7.908], [3.552, 2.23, 5.52], [6.137, 3.002, 2.678], [2.557, 5.189, 4.734], [9.616, 8.311, 10.251], [9.793, 7.796, 7.304], [6.153, 4.135, 0.377], [6.089, 7.251, 6.257], [3.091, 8.861, 3.456], [3.185, 3.567, 2.761], [4.921, 4.406, 4.255], [10.435, 5.665, 0.863], [0.814, 7.481, 3.933], [7.744, 2.114, 0.753], [0.483, 1.805, 2.298], [1.107, 1.179, 6.697], [9.81, 5.602, 4.392], [1.86, 3.301, 7.927]], "Si": [[6.276, 2.653, 1.05], [2.578, 3.36, 9.487], [9.819, 7.111, 3.89], [7.308, 6.938, 2.354], [9.003, 8.9, 6.379], [10.616, 0.749, 3.358], [2.725, 10.45, 3.234], [1.718, 9.545, 0.622], [4.942, 10.524, 7.279], [3.509, 5.019, 3.412], [8.621, 4.979, 8.569], [4.821, 4.574, 8.139], [0.76, 7.585, 7.225], [4.814, 8.214, 6.375], [4.355, 0.293, 1.446], [7.995, 1.593, 4.828], [7.728, 0.435, 7.862], [6.319, 5.646, 10.405], [2.84, 5.99, 6.098], [6.502, 4.186, 3.795], [0.218, 4.585, 10.363], [2.104, 7.652, 2.858]]}}, "run_times": ["melt and quench on the learned potential PET-MAD-S 1.6 (with VASP's single points, to correct its pressure), 6 runs (97 to 102 atoms): 4,135 to 6,468 s each on 4 vCPUs (AMD EPYC).", "r²SCAN+rVV10 relaxation in VASP, 6 runs (97 to 102 atoms): 165 to 300 s each on 16 vCPUs (AMD EPYC, Intel Xeon).", "r²SCAN response to a field in VASP, 4 runs (97 to 102 atoms): 830 to 1,346 s each on 16 vCPUs (AMD EPYC).", "r²SCAN response to a field in VASP (again, by damped steps, as the Born charges had missed their sum rule) (97 atoms): 821 s on 16 vCPUs (Intel Xeon).", "r²SCAN+rVV10 force constants in VASP, 4 runs (97 to 102 atoms): 336 to 690 s each on 16 vCPUs (AMD EPYC, Intel Xeon).", "r²SCAN+rVV10 elastic constants in VASP, 6 runs (97 to 102 atoms): 438 to 1,083 s each on 16 vCPUs (AMD EPYC, Intel Xeon).", "HSE06 levels in VASP, 4 runs (97 to 102 atoms): 86 to 300 s each on 16 vCPUs (AMD EPYC, Intel Xeon).", "r²SCAN optical spectrum in VASP, 4 runs (97 to 102 atoms): 388 to 552 s each on 16 vCPUs (AMD EPYC, Intel Xeon)."]}